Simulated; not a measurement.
{"fragment": "Al(CH3CH(CH2)CH3)3Cl", "formula": "AlC12H27Cl", "abbreviations": {"CH3CH(CH2)CH3": "isobutyl, C4H9"}, "face": "Ni₂Al₃(10-11)", "about": "Part of a network of reactions for the thermal atomic layer deposition of Ni2Al3 on itself. The slab was cut from the crystal at rev-vdW-DF2's lattice (a = 4.023, c = 4.895 Å), and is 8.5 Å thick, with its lowest 56% of atoms held and Al outermost. In rev-vdW-DF2 it had the lowest surface energy of 27 endings of 9 low-index faces that aren't polar, each in its smallest cell, at chemical potentials midway between those of the film's equilibria with its two neighbouring solids. In rev-vdW-DF2's tests of this slab with Cl, CO and an adatom, a finer k-mesh than the energies' moved an energy of adsorption by up to 0.01 eV (0.9%), a wider cell (where the site was the same) by 0.01 eV (0.9%), and more held layers by 0.04 eV (2.9%), where the percentages are of those energies' mean size.", "method": "Plane-wave PAW DFT. rev-vdW-DF2 made the structures and vibrations, from starts that learned potentials proposed, and r²SCAN+rVV10, optB88-vdW and RPBE are single points on those structures. optB88-vdW is close kin to rev-vdW-DF2, so their agreement shows little, and RPBE has no dispersion, so it binds large fragments too weakly. A star marks what is adsorbed. Each fragment is alone in its cell on a clean face, where a film that grows is crowded and rough. Energies are electronic, with no zero-point energy unless they say so. The slab is Al96Ni48, with its lowest 80 atoms held, in a cell of 1.93 nm² by 30 Å, with a dipole correction. Its k-mesh is 2×2 shifted for structures and 3×3 for energies, which are extrapolated from a Gaussian smearing of 0.2 eV. Each energy had a search for lower electronic states. rev-vdW-DF2's also tested for a magnet, and the other methods have spin only where it found one. Free molecules and solids were relaxed in rev-vdW-DF2 too, in cells and meshes of their own, and each method has one cutoff for them and the slab. Atoms count as bonded within 1.22 times the sum of their covalent radii plus 0.1 Å, and hollows of different stacking aren't told apart. Wavenumbers are with the slab held still, so by the reduced mass the stretch of a bond to one of its atoms is too low, by up to about half where that atom is much the lighter.", "search": "The learned potential PET-MAD relaxed 112 starts, which were made by docking it at random sites. It then tried 96 changes to the lowest. Another learned potential relaxed 144 more starts. DFT relaxed 4 of the proposed structures.", "known_errors": ["Against 9 binding energies of H, O and small molecules on Ru, Rh and Ir, derived from measurements, the mean absolute error was 0.33 eV (29% of the mean size) in rev-vdW-DF2, 0.49 (43%) in r²SCAN+rVV10, 0.33 (29%) in optB88-vdW and 0.29 (25%) in RPBE. In rev-vdW-DF2, all of them were too strong. RPBE's error is mostly that of NH₃ and two alkanes, which it binds too weakly or not at all. In rev-vdW-DF2, 7 differences between them of over 0.2 eV (0.61 on average) were 25% off, and 100% had the right sign. So rev-vdW-DF2 missed our pass mark (0.2 eV and 25%, with differences under 50% off and 85% right in sign). Trends between faces are barely tested. No measured case had a halogen, a precursor or a large ligand, or was on Mo or a compound.", "In all 26 whole reactions that were checked against tabulated enthalpies (of metal halides, carbonyls and RuO₄), all four methods put the way from the gaseous precursor to the film too far uphill, by a mean 1.6 to 1.9 eV a molecule (47% to 57% of the mean size). Their spread doesn't show this error, and how it's shared among the steps is unknown.", "A random 75 early fragments were searched again, about three times as hard and from another seed. In rev-vdW-DF2 that found a state over 0.1 eV lower (3% of a mean formation energy) in 6 of them, by at most 0.8 eV. The larger ones among them had had about 50 to 65 starts on PET-MAD, where later ones have 112."], "first_starts_that_became_something_else_on_PET-MAD": {"Al(CH3CH(CH2)CH3)2Cl* + CH3CH(CH2)CH3*": 17, "Al(CH3CH(CH2)CH3)3* + Cl*": 12, "Al(CH3CH(CH2)CH3)2* + CH3CH(CH2)CH3* + Cl*": 3}, "formation_energy_eV": {"reaction": "Al(solid) + 12 CH4(g) + HCl(g) → Al(CH3CH(CH2)CH3)3Cl* + 11 H2(g)", "rev-vdW-DF2": 4.44, "r²SCAN+rVV10": 5.22, "optB88-vdW": 3.96, "RPBE": 8.1, "range": "4.14 eV, 76% of their mean size (1.26 eV without RPBE)", "signs": "agree"}, "in_rev-vdW-DF2": {"bonded": "Cl to 1 Al", "bonds_to_the_slab_Å": {"Cl41–Al(s)": [2.34]}, "own_bonds_Å": {"Al1–C2": 2.0, "C2–C5": 1.54, "C5–C7": 1.53, "C5–C11": 1.53, "Al1–C15": 2.06, "C15–C18": 1.53, "C18–C20": 1.53, "C18–C24": 1.53, "Al1–C28": 1.99, "C28–C31": 1.54, "C31–C33": 1.53, "C31–C37": 1.53, "Al1–Cl41": 2.49}, "bader_charge_e": -1.03, "bader_charges_e": {"Al1": 2.25, "C2": -0.66, "C5": 0.08, "C7": 0.01, "C11": 0.02, "C15": -0.67, "C18": 0.08, "C20": 0.01, "C24": 0.02, "C28": -0.66, "C31": 0.09, "C33": 0.02, "C37": 0.02, "Cl41": -0.88}, "work_function_eV": {"clean": 3.88, "with_it": 3.99}, "largest_move_of_a_slab_atom_Å": 0.34, "poses_and_their_eV_above_it_on_the_structures_mesh": [["Cl to 1 Al", 0.0], ["Cl to 1 Al", 0.04], ["Cl to 1 Al", 0.1]], "structure_Å": "Al1 0.00 0.00 3.79; C2 1.44 -1.37 3.58; H3 1.32 -2.12 4.39; H4 1.24 -1.94 2.65; C5 2.90 -0.90 3.56; H6 3.04 -0.24 2.67; C7 3.88 -2.07 3.42; H8 3.63 -2.67 2.52; H9 4.92 -1.73 3.33; H10 3.81 -2.75 4.29; C11 3.26 -0.07 4.80; H12 2.60 0.81 4.90; H13 4.30 0.30 4.75; H14 3.16 -0.67 5.71; C15 0.31 1.66 2.61; H16 1.33 1.43 2.20; H17 -0.47 1.45 1.85; C18 0.23 3.11 3.08; H19 0.36 3.79 2.18; C20 -1.14 3.46 3.66; H21 -1.22 4.54 3.85; H22 -1.32 2.92 4.60; H23 -1.95 3.18 2.96; C24 1.37 3.47 4.04; H25 1.34 4.53 4.30; H26 2.35 3.25 3.59; H27 1.28 2.89 4.97; C28 -1.00 0.34 5.48; H29 -2.01 0.67 5.17; H30 -0.54 1.24 5.95; C31 -1.13 -0.76 6.55; H32 -1.82 -0.39 7.33; C33 -1.73 -2.04 5.99; H34 -1.07 -2.50 5.23; H35 -1.90 -2.79 6.78; H36 -2.70 -1.85 5.50; C37 0.21 -1.04 7.24; H38 0.64 -0.12 7.67; H39 0.94 -1.45 6.53; H40 0.08 -1.77 8.06; Cl41 -1.82 -1.09 2.48; Al(s) -1.53 -1.49 0.20"}, "run_times": ["a search for a fragment's poses with the learned potential PET-MAD (185 atoms): 1,570 s on 16 vCPUs (AMD EPYC).", "relaxations with a learned potential, and not DFT (185 atoms): 43 s on one shared H100.", "rev-vdW-DF2 relaxation of a slab, 5 runs (144 to 185 atoms): 128 to 855 s each on 16 vCPUs (AMD EPYC, Intel Xeon).", "a run of the DFT code that needed more memory, 2 runs (144 to 185 atoms): 572 to 664 s each on 16 vCPUs (Intel Xeon).", "rev-vdW-DF2 single point on a slab, with a search for lower electronic states, 2 runs (144 to 185 atoms): 318 to 515 s each on 32 vCPUs (AMD EPYC).", "r²SCAN+rVV10 single point on a slab, with a search for lower electronic states, 2 runs (144 to 185 atoms): 364 to 540 s each on 16 vCPUs (Intel Xeon).", "optB88-vdW single point on a slab, with a search for lower electronic states, 2 runs (144 to 185 atoms): 231 to 301 s each on 16 vCPUs (AMD EPYC, Intel Xeon).", "RPBE single point on a slab, with a search for lower electronic states, 2 runs (144 to 185 atoms): 146 to 268 s each on 16 vCPUs (AMD EPYC, Intel Xeon).", "rev-vdW-DF2 single point on a slab, with a search for lower electronic states (144 atoms): 91 s on 16 vCPUs (Intel Xeon).", "rev-vdW-DF2 force constants of an adsorbate by finite differences in the DFT code, 7 runs (185 atoms): 1,192 to 2,273 s each on 16 vCPUs (AMD EPYC, Intel Xeon)."]}